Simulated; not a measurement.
{"formula": "Ti3NiPt2", "space_group": "Cmmm", "property": "electric field gradients and quadrupole couplings", "method": {"name": "r²SCAN", "program": "our DFT code", "known_error": "These runs use our DFT code's usual PAW data, as the ground state did."}, "notes": ["The gradients are for atoms at rest. Vzz is the tensor's principal value of largest size. A coupling is the size of eQVzz/h, for the isotope's tabulated quadrupole moment Q (Stone, IAEA, INDC(NDS)-0833, 2021). A site's number counts its element's sites in the structure's order.", "Spin–orbit coupling is left out, which can move the gradients at and beside Pt. In our tests it moved some heavy elements' by next to nothing, and Bi's in Bi₂Se₃ by over half.", "We haven't compared a gradient at Pt with measurement, so the known error doesn't cover it.", "The gradients are those of the magnetic state, whose order, uneven filling of the orbitals or slight distortion can give a site a gradient or an asymmetry that the structure's symmetry forbids. Where it makes a site's atoms differ, the largest is given. An NQR line leaves out the hyperfine field of that order, which would split it.", "The remaining notes are on the crystal's structure and ground state.", "r²SCAN can give a metal moments that are too large, or that the real one lacks, and can choose the wrong order."], "caution": "Some of these results are doubtful; see the notes after them.", "structure": {"cell": {"a": 3.927, "b": 11.779, "c": 3.809}, "sites": [["Ti", "2a", 0, 0, 0], ["Ti", "4i", 0, 0.3378, 0], ["Ni", "2c", 0.5, 0, 0.5], ["Pt", "4j", 0, 0.1631, 0.5]], "relaxed_in": "r²SCAN", "starting_structure": "a calculated one from the Alexandria database"}, "values": {"sites": {"Ti1": {"Vzz_1e21_V_per_m2": 0.86, "asymmetry": 0.44, "isotope": "49Ti", "quadrupole_coupling_size_MHz": 5.11, "highest_NQR_line_MHz": 1.07}, "Ti2": {"Vzz_1e21_V_per_m2": -0.55, "asymmetry": 0.42, "isotope": "49Ti", "quadrupole_coupling_size_MHz": 3.31, "highest_NQR_line_MHz": 0.696}, "Ni": {"Vzz_1e21_V_per_m2": -2.33, "asymmetry": 0.05, "isotope": "61Ni", "quadrupole_coupling_size_MHz": 9.12, "highest_NQR_line_MHz": 4.56}, "Pt": {"Vzz_1e21_V_per_m2": -5.83, "asymmetry": 0.06, "Vzz_axis": "along c"}}}, "ground_state": {"method": "r²SCAN", "program": "our DFT code", "energy_above_hull_meV_per_atom": 47, "magnetic_order": "antiferromagnetic"}, "notes_on_the_results": {"notes": ["By Löwdin's projections in our DFT code, Pt's d orbitals hold 8.92 electrons, and dxy + dx²−y² − (dxz + dyz)/2 − dz² is +0.01, with z along the axis of Vzz. These counts move charge from anions to cations, so they compare only between sites with like neighbours, and to about 0.03 electron. A positive imbalance makes Vzz more positive, but uneven p orbitals, which aren't counted, often outweigh it.", "The gradient at Pt is what is left of large parts that cancel.", "The gradient at Ni is less sure than the known error says. In our repeats of gradients over 0.3 × 10²¹ V/m² that passed our other checks, our DFT code's and VASP's sizes differed by over a quarter at 17 of 48 sites of Ni, against 4% of the sites of most other elements.", "At Ti1, Ti2 and Ni, a coarser mesh of k-points may change the gradient by up to a quarter, or by 0.04 × 10²¹ V/m² where it is small."]}, "run_times": {"this_property": ["Our DFT code, r²SCAN single point with electric field gradients (12 atoms, 1,080 k-points, spin-polarised): 46 s on 16 vCPUs (AMD EPYC).", "Our DFT code, r²SCAN single point with electric field gradients on a coarser k-mesh as a check (12 atoms, 540 k-points, spin-polarised): 91 s on 4 vCPUs (Intel Xeon).", "Our DFT code, r²SCAN single point (12 atoms, 540 k-points, spin-polarised): 31 s on 16 vCPUs (AMD EPYC).", "Together these used 27 vCPU-minutes."]}}